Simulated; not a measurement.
{"formula": "Ta4WMo", "space_group": "P4/mmm", "property": "Bader charges", "method": {"name": "r²SCAN, with Bader's analysis of the density", "program": "our DFT code", "known_error": "In our tests on over 100 crystals, our DFT code's and VASP's mean charges of an element differed by 0.01 e in the median, and by about 0.3 e at most, in perchlorates, where our DFT code's match a calculation with all the electrons."}, "notes": ["Sites are numbered by element in the order of the structure's list, and are given only where an element's atoms differ by 0.05 e or more.", "A Bader charge is not an oxidation state: in a salt it's usually smaller, and in an alloy it also counts how the atoms share the space.", "Our own script averages the atoms' charges, and gives any maximum of the density on a bond between two like atoms of a non-metal or metalloid to those atoms.", "Electrons between the atoms, as in an electride, count as an atom's unless the density has a maximum there.", "The values leave out spin–orbit coupling."], "values": {"mean_charges_e": {"Ta": 0.35, "W": -0.79, "Mo": -0.61}, "charges_of_unlike_sites_e": {"Ta1": 0.31, "Ta2": 0.39}, "mean_basin_volumes_Å3": {"Ta": 16.5, "W": 19.2, "Mo": 17.9}}, "structure": {"cell": {"a": 3.237, "c": 9.839}, "sites": [["Ta", "2g", 0, 0, 0.3409], ["Ta", "2h", 0.5, 0.5, 0.1604], ["W", "1a", 0, 0, 0], ["Mo", "1d", 0.5, 0.5, 0.5]], "relaxed_in": "r²SCAN", "starting_structure": "a calculated one from the Alexandria database"}, "ground_state": {"method": "r²SCAN", "program": "our DFT code", "energy_above_hull_meV_per_atom": 3, "magnetic_order": "none"}, "run_times": {"this_property": ["Our DFT code, r²SCAN single point with Bader charges (6 atoms, 864 k-points): 30 s on 4 vCPUs (AMD EPYC)."]}}